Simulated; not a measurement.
{"formula": "SrB2H6", "space_group": "R3m", "property": "refractive index and optical absorption", "method": {"name": "r²SCAN+rVV10 by independent particles, moved to HSE06's gap, without excitons, local fields, phonons or spin–orbit coupling", "program": "dft", "known_error": "In our tests on 54 crystals with direct gaps over 1.2 eV, it missed the refractive index measured below the gap by 3% on average, while Abbe numbers were about a quarter too high, and absorption near the edge was often only half the measured."}, "notes": ["Local fields would lower the index and the absorption most for light polarised perpendicular to its layers. In our tests on four layered semiconductors, that index less the one within the layers was 0.2 to 0.6 too high, so a large birefringence may be half the real one, and a small one many times too small or of the wrong sign.", "Coordinates of k are in the reciprocal axes of the conventional cell.", "The remaining notes are on the crystal's structure and ground state.", "The gap in r²SCAN+rVV10 is typically 20 to 30% too narrow, by our tests."], "values": {"refractive_index_at_long_wavelengths": 1.74, "electronic_permittivity": 3.03, "refractive_index_at_589_nm": 1.77, "refractive_index_at_589_nm_by_polarisation": {"across c": 1.79, "along c": 1.72}, "birefringence_at_long_wavelengths": 0.066, "birefringence_at_589_nm": 0.069, "abbe_number": 37, "onset_of_direct_absorption_at_1_per_μm_eV": 5.64, "onset_above_band_gap_eV": 0.01, "onset_of_direct_absorption_at_10_per_μm_eV": 6.2, "direct_absorption_at_589_nm_per_μm": 0, "efficiency_of_an_ideal_solar_cell_0.5_μm_thick_by_direct_absorption_percent": 0.0}, "structure": {"cell": {"a": 4.542, "c": 15.353}, "sites": [["Sr", "3a", 0, 0, 0], ["B", "3a", 0, 0, 0.2723], ["B", "3a", 0, 0, 0.3905], ["H", "9b", 0.1439, 0.8561, 0.241], ["H", "9b", 0.1437, 0.8563, 0.4222]], "relaxed_in": "r²SCAN+rVV10", "starting_structure": "a calculated one from the Open Quantum Materials Database"}, "ground_state": {"method": "r²SCAN+rVV10", "program": "dft", "energy_above_hull_meV_per_atom": 27, "magnetic_order": "none"}, "notes_on_the_results": {"notes": ["Every transition is moved up by 0.78 eV, which makes the least direct gap 5.64 eV, as in HSE06. That is also its band gap, to within 0.02 eV.", "The transition across r²SCAN+rVV10's least direct gap, at a point near k = (0.07, 0.47, 1), is weak: its Kane energy 2|p|²/m is 0.12 eV, as a mean over polarisations (0.14 across c and 0.08 along c). The first transition at that point whose mean Kane energy is 1 eV or more lies 1.39 eV higher.", "The polarisations' onsets lie close together: their spread, from where one reaches 1 per μm to where all do, is 0.01 eV.", "Up to 13 eV, the mean ε₂, smoothed by 0.1 eV, has peaks of 3.6 at 7.1 eV, 7.0 at 8.6 eV and 6.2 at 9.3 eV.", "The onsets share the error of HSE06's gap. In our tests on crystals other than halides to which it gave 4 to 6 eV, HSE06 missed 14 measured band gaps by 0.4 eV on average, nearly always too narrow, and 28 edges of absorption by as much, either way."]}, "run_times": {"this_property": ["HSE06 single point with band energies (9 atoms, 4×4×4 k-mesh, bands at 3 k-points): 7 s on 16 vCPUs (AMD EPYC).", "r²SCAN+rVV10 single point with independent-particle optics (9 atoms, 196 k-points, 39 bands, k·p interpolation between the k-points): 20 s on 4 vCPUs (Intel Xeon).", "r²SCAN+rVV10 single point with independent-particle optics (9 atoms, 196 k-points, 1 k-point for the optics, 21 empty bands): 19 s on 4 vCPUs (Intel Xeon).", "Together these used 4.5 vCPU-minutes."]}}